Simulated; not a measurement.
{"formula": "CuAgAu2", "space_group": "I4/mmm", "property": "Bader charges", "method": {"name": "r²SCAN, with Bader's analysis of the density", "program": "our DFT code", "known_error": "In our tests on over 100 crystals, our DFT code's and VASP's mean charges of an element differed by 0.01 e in the median, and by about 0.3 e at most, in perchlorates, where our DFT code's match a calculation with all the electrons."}, "notes": ["A Bader charge is not an oxidation state: in a salt it's usually smaller, and in an alloy it also counts how the atoms share the space.", "Our own script averages the atoms' charges, and gives any maximum of the density on a bond between two like atoms of a non-metal or metalloid to those atoms.", "Electrons between the atoms, as in an electride, count as an atom's unless the density has a maximum there.", "The values leave out spin–orbit coupling."], "values": {"mean_charges_e": {"Cu": 0.35, "Ag": 0.18, "Au": -0.27}, "mean_basin_volumes_Å3": {"Cu": 11.9, "Ag": 15.2, "Au": 18.5}}, "structure": {"cell": {"a": 4.015, "c": 7.951}, "sites": [["Cu", "2a", 0, 0, 0], ["Ag", "2b", 0, 0, 0.5], ["Au", "4d", 0, 0.5, 0.25]], "relaxed_in": "r²SCAN", "starting_structure": "a calculated one from the Alexandria database"}, "ground_state": {"method": "r²SCAN", "program": "our DFT code", "energy_above_hull_meV_per_atom": 45, "magnetic_order": "none"}, "notes_on_the_results": {"notes": ["The remaining notes are on the crystal's structure and ground state.", "The crystal lies 45 meV per atom above another structure of this formula, one from Alexandria in space group P4/mmm."]}, "run_times": {"this_property": ["Our DFT code, r²SCAN single point with Bader charges (4 atoms, 3,456 k-points): 17 s on 4 vCPUs (AMD EPYC)."]}}